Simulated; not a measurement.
{"material": "amorphous In₅₉Hf₃₀Sn₁₁ oxide", "family": "amorphous oxide semiconductors", "design": {"base": "In", "second": "Sn", "second_percent": 11, "third": "Hf", "third_percent": 30, "fourth": null, "fourth_percent": 0}, "nominal_atomic_percent": {"Hf": 11.09, "In": 21.81, "O": 63.03, "Sn": 4.07}, "method": "One cell of this glass, which learned potentials quenched from the melt and DFT then relaxed. One cell's values scatter about the glass's. Springs kept the hot anions from pairing. So fast a quench leaves more disorder than a real glass has, and the composition may really crystallise or unmix. VASP then calculated the cells in r²SCAN+rVV10 at one k-point, without spin. A cell counts as relaxed if no force is over 0.15 eV/Å. A learned potential proposes how the ions follow a strain or a field, and directions in which it slides are pinned. That can leave one cell's modulus a fifth too high. The moduli are Voigt's averages, an upper bound. Neighbours are counted within 1.32 times the cation's usual distance to its three nearest anions, and their means are over the cations. The mean bond length averages each kind of bond's median. The formation energy is from the elements' crystals and molecules, whose runs had their own cutoff and k-meshes, with no correction. The electrons' responses are plain r²SCAN's. ε∞ is from our DFT code, by perturbation theory on a 3×3×3 mesh, with the cells as VASP had relaxed them. The ions' part of κ is VASP's, with Born charges from a finite field at one k-point. The spectrum is VASP's, of independent electrons on a 3×3×3 mesh, with the empty bands raised by HSE06's shift. Tauc's line is fitted where α is 30,000 to 200,000 per cm, and no gap is given where it ends well below the cells' lowest transitions. The index is at 633 nm, from our DFT code's ε∞, with that spectrum's dispersion.", "check_against_measurements": {"summary": "Against measurements on dense films and bulk glasses of oxides and oxynitrides, this method's mean error, and its root-mean-square error in a change, were: density 1% low and 5% (45 cases); Young's modulus 18% low and 21% (29 cases); index 1% high and 3% (34 cases); dielectric constant κ 3% low and 37% (76 cases); Tauc gap 13% low and 23% (31 cases, and 1 with no value). Over amorphous materials of all sorts, they were 1% high and 2% for 50 bond lengths, and 1% high and 13% for 53 coordination numbers. No formation energy or thermal conductivity was compared. Those cases had ε∞ from VASP's finite field at one k-point, so the index and κ with our DFT code's ε∞ haven't been compared with measurements.", "properties": {"density": {"bar": "met", "least_change_taken_as_resolved": "12%"}, "Young's modulus": {"bar": "missed, with an error in a change of 21% (23% among films), against a bar of 11% and 64% for predicting no change", "least_change_taken_as_resolved": "26%"}, "refractive index": {"bar": "missed, with an error in a change of 4.1% among films, against a bar of 3.5% and 19% for predicting no change", "least_change_taken_as_resolved": "7%"}, "dielectric constant κ": {"bar": "missed, with an error in a change of 37% (45% among films), against a bar of 15% and 90% for predicting no change", "least_change_taken_as_resolved": "57%"}, "mean bond length": {"bar": "missed, with an error in a change of 2.7% among films, against a bar of 2% and 22% for predicting no change", "least_change_taken_as_resolved": "4%"}, "mean coordination number": {"bar": "missed, with an error in a change of 13% (15% among films), against a bar of 10% and 69% for predicting no change", "least_change_taken_as_resolved": "17%"}}}, "atoms_in_the_cell": {"Hf": 11, "In": 22, "O": 63, "Sn": 4}, "density_g_per_cm3": 7.711, "youngs_modulus_gpa": 108.281, "mean_coordination": 6.027, "mean_bond_length_angstrom": 2.152, "formation_energy_ev_per_atom": -2.385, "static_dielectric_constant": 17.818, "refractive_index": 2.139, "bulk_modulus_gpa": 112.284, "shear_modulus_gpa": 40.425, "electronic_dielectric_constant": 4.393, "hse06_gap_between_levels_at_gamma_ev": 2.656, "failures": [], "structure_from_the_learned_potential": {"cubic_cell_side_angstrom": 10.909, "positions_angstrom": {"Hf": [[10.79, 0.437, 4.424], [7.554, 7.853, 6.804], [0.618, 1.134, 1.399], [5.854, 0.739, 8.587], [3.18, 5.992, 10.441], [8.84, 5.605, 8.98], [1.938, 8.23, 5.168], [0.617, 5.494, 4.159], [1.37, 0.608, 9.256], [6.491, 3.909, 10.496], [5.685, 2.839, 5.827]], "In": [[9.317, 0.034, 7.702], [5.217, 8.515, 4.337], [4.081, 5.77, 2.836], [1.751, 8.802, 1.736], [1.053, 5.905, 7.429], [4.363, 5.853, 6.597], [3.816, 8.882, 8.278], [7.585, 6.541, 2.007], [2.793, 3.064, 4.392], [8.149, 5.099, 5.228], [10.789, 6.158, 0.752], [9.367, 3.475, 2.512], [3.001, 0.321, 6.259], [4.013, 0.391, 3.123], [5.229, 8.817, 1.037], [3.7, 2.078, 0.42], [0.109, 2.956, 6.511], [9.156, 9.262, 1.152], [9.623, 8.416, 4.644], [0.254, 3.455, 9.832], [0.654, 8.462, 9.413], [8.617, 1.674, 10.481]], "O": [[8.154, 7.803, 8.807], [5.387, 9.469, 9.749], [2.573, 7.449, 6.926], [1.531, 1.528, 5.251], [5.492, 7.466, 7.643], [4.798, 3.93, 3.835], [8.992, 9.176, 6.602], [5.106, 1.717, 1.855], [4.251, 1.493, 4.961], [9.567, 0.271, 0.84], [2.475, 1.681, 2.362], [9.895, 1.253, 6.134], [6.202, 1.957, 10.239], [1.519, 10.542, 0.123], [3.629, 9.632, 1.91], [10.416, 1.63, 9.061], [3.034, 5.253, 8.327], [8.446, 5.977, 7.084], [2.25, 4.71, 3.288], [3.938, 6.871, 4.756], [8.908, 10.477, 4.11], [0.169, 6.923, 5.606], [9.153, 7.874, 2.647], [8.788, 5.99, 0.224], [10.29, 2.794, 0.703], [2.831, 6.717, 1.368], [0.095, 8.199, 0.56], [4.174, 3.963, 10.248], [2.587, 7.784, 9.644], [1.765, 2.364, 7.944], [4.671, 10.56, 7.33], [6.254, 4.741, 6.022], [6.824, 1.132, 6.541], [7.882, 7.166, 4.889], [0.644, 10.392, 2.714], [7.793, 0.29, 9.037], [2.127, 10.192, 7.87], [9.938, 4.127, 4.827], [5.432, 2.652, 7.869], [7.679, 4.726, 3.182], [6.723, 5.583, 9.358], [10.687, 10.151, 8.996], [5.734, 4.767, 1.332], [7.696, 2.928, 1.232], [4.914, 7.024, 10.763], [1.336, 7.449, 3.437], [6.975, 2.157, 4.203], [7.256, 8.341, 0.606], [3.724, 1.265, 9.363], [3.324, 9.685, 4.744], [10.596, 1.926, 3.12], [10.693, 6.695, 8.931], [1.311, 5.102, 10.619], [1.397, 4.507, 5.815], [8.362, 3.674, 9.599], [5.911, 10.298, 3.343], [6.485, 9.293, 5.739], [5.647, 7.323, 2.642], [10.525, 4.365, 8.045], [10.421, 5.27, 2.518], [1.675, 2.147, 10.732], [0.508, 9.599, 5.308], [3.822, 3.747, 6.31]], "Sn": [[6.232, 3.219, 2.613], [6.414, 7.604, 9.64], [7.124, 0.126, 4.815], [3.541, 3.215, 8.354]]}}, "structure_relaxed_by_dft": {"cubic_cell_side_angstrom": 10.875, "positions_angstrom": {"Hf": [[0.179, 0.523, 4.338], [7.495, 7.905, 6.84], [0.542, 1.051, 1.351], [5.857, 0.72, 8.491], [3.225, 6.001, 10.404], [8.779, 5.572, 8.915], [2.03, 8.193, 5.169], [0.607, 5.468, 4.147], [1.391, 0.605, 9.119], [6.403, 3.899, 10.391], [5.723, 2.839, 5.764]], "In": [[9.274, 0.118, 7.553], [5.476, 8.347, 4.369], [4.036, 5.744, 2.859], [1.786, 8.648, 1.731], [1.032, 5.957, 7.466], [4.409, 5.885, 6.602], [3.8, 8.83, 8.369], [7.574, 6.528, 1.965], [2.768, 3.016, 4.469], [8.071, 5.178, 5.163], [10.741, 6.063, 0.67], [9.277, 3.467, 2.413], [3.157, 0.252, 6.253], [3.924, 0.28, 3.167], [5.328, 8.919, 1.157], [3.896, 1.939, 0.152], [0.004, 3.005, 6.526], [9.283, 9.372, 1.662], [9.67, 8.419, 4.736], [0.426, 3.426, 9.773], [0.509, 8.521, 9.558], [8.646, 1.692, 10.371]], "O": [[8.165, 7.792, 8.817], [5.429, 9.542, 9.779], [2.59, 7.446, 6.937], [1.564, 1.574, 5.557], [5.499, 7.513, 7.651], [4.833, 3.949, 3.893], [9.007, 9.148, 6.583], [4.705, 1.856, 1.998], [4.287, 1.479, 4.959], [9.518, 0.263, 0.743], [1.988, 1.236, 2.986], [9.866, 1.264, 5.926], [5.955, 1.872, 10.26], [1.363, 10.422, 10.841], [3.552, 9.727, 1.683], [10.401, 1.644, 8.947], [3.079, 5.313, 8.29], [8.479, 6.082, 7.007], [2.244, 4.616, 3.304], [3.978, 6.865, 4.767], [8.966, 10.38, 3.94], [0.19, 6.935, 5.618], [9.151, 7.694, 2.833], [8.717, 5.818, 0.22], [10.274, 2.782, 0.609], [2.819, 6.685, 1.379], [0.031, 8.109, 0.687], [4.186, 3.958, 10.118], [2.48, 7.752, 9.653], [1.665, 2.62, 8.135], [4.783, 10.391, 7.317], [6.267, 4.727, 6.095], [6.871, 1.167, 6.443], [7.492, 7.194, 4.901], [0.374, 10.139, 2.546], [7.782, 0.356, 8.947], [2.205, 10.156, 7.803], [9.868, 4.182, 4.834], [5.449, 2.65, 7.82], [7.628, 4.713, 3.116], [6.665, 5.626, 9.349], [10.741, 10.127, 8.649], [5.609, 4.733, 1.27], [7.58, 2.892, 1.144], [4.888, 7.127, 10.755], [1.421, 7.358, 3.47], [6.954, 2.14, 4.084], [7.331, 8.356, 0.71], [3.629, 1.228, 9.068], [3.417, 9.623, 4.702], [10.349, 1.844, 3.027], [10.635, 6.669, 9.046], [1.408, 5.053, 10.603], [1.361, 4.523, 5.843], [8.184, 3.592, 9.426], [5.924, 10.206, 3.216], [6.554, 9.423, 5.722], [5.611, 7.262, 2.59], [10.42, 4.405, 8.07], [10.45, 5.173, 2.465], [1.8, 2.027, 10.869], [0.62, 9.61, 5.215], [3.833, 3.747, 6.268]], "Sn": [[6.133, 3.22, 2.551], [6.455, 7.672, 9.718], [7.213, 0.162, 4.678], [3.542, 3.274, 8.245]]}}, "run_times": ["r²SCAN response to a field in our DFT code, 4 runs (100 atoms): 32 to 42 s each on one H100."]}